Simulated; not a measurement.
{"formula": "RbLiReBr6", "space_group": "P-31c", "property": "refractive index and optical absorption", "method": {"name": "r²SCAN+rVV10 by independent particles, moved to HSE06's gap, without excitons, local fields, phonons or spin–orbit coupling", "program": "dft", "known_error": "We have no test on magnets, and in our tests on 54 other crystals with direct gaps over 1.2 eV, it missed the refractive index measured below the gap by 3% on average."}, "notes": ["In a magnet one shift for all transitions is crude, and those within an ion's own shell, which colour many such crystals, are missing. If p, d or f levels of Re form a band edge, spin–orbit coupling mixes them, which can brighten a weak or forbidden transition, though not one that parity forbids, and can shrink the spread between polarisations.", "Spin–orbit coupling, which is left out, may change the gap and this spectrum.", "The onsets share the error of HSE06's gap. In our one test on a magnet of a 4d or 5d metal HSE06's gap was about 2 eV wider than the measured one, and in 44 magnetic insulators of 3d metals it missed by 0.7 eV on average.", "The remaining notes are on the crystal's structure and ground state.", "Without a U, the gap in r²SCAN+rVV10 of a compound with moments on an open d shell can be several times too narrow.", "With spin–orbit coupling a gap in r²SCAN+rVV10 is usually too narrow, so it needn't be nearer the real one than the gap without.", "The magnetic orders were compared without spin–orbit coupling, which is strong on Re, and can change which is lowest.", "r²SCAN+rVV10 can choose the wrong magnetic order, or give one to a crystal that really has none."], "caution": "Some of these results are doubtful; see the notes after them.", "structure": {"cell": {"a": 6.738, "c": 15.101}, "sites": [["Rb", "2b", 0, 0, 0], ["Li", "2c", "1/3", "2/3", 0.25], ["Re", "2d", "2/3", "1/3", 0.25], ["Br", "12i", 0.0192, 0.3725, 0.6533]], "relaxed_in": "r²SCAN+rVV10", "starting_structure": "a calculated one from the Alexandria database"}, "values": {"refractive_index_at_long_wavelengths": 1.89, "electronic_permittivity": 3.58, "refractive_index_at_589_nm": 1.97, "refractive_index_at_589_nm_by_polarisation": {"across c": 1.99, "along c": 1.94}, "birefringence_at_long_wavelengths": 0.027, "birefringence_at_589_nm": 0.048, "abbe_number": 13, "onset_of_direct_absorption_at_1_per_μm_eV": 2.97, "onset_above_band_gap_eV": 0.12, "onset_of_direct_absorption_at_10_per_μm_eV": 3.74, "direct_absorption_at_589_nm_per_μm": 0, "efficiency_of_an_ideal_solar_cell_0.5_μm_thick_by_direct_absorption_percent": 3.9}, "ground_state": {"method": "r²SCAN+rVV10", "program": "dft", "energy_above_hull_meV_per_atom": 68, "magnetic_order": "antiferromagnetic"}, "notes_on_the_results": {"notes": ["Every transition is moved up by 0.97 eV, which makes the least direct gap 2.86 eV, as in HSE06. That is also its band gap, to within 0.02 eV.", "The transition across r²SCAN+rVV10's least direct gap is forbidden or nearly so: its Kane energy 2|p|²/m is under 0.01 eV. The first transition at that point whose mean Kane energy is 1 eV or more lies 1.22 eV higher.", "Some polarisation reaches 1 per μm at 2.94 eV, and at 3.07 eV all of them do, a spread of 0.13 eV. By axis, it is first reached at 2.95 eV across c and 3.07 eV along c.", "Up to 10 eV, the mean ε₂, smoothed by 0.1 eV, has 6 peaks, of which the lowest in energy and the most prominent are 0.69 at 3.1 eV, 3.7 at 4.4 eV, 3.0 at 5.6 eV and 4.1 at 7.5 eV.", "Sunlight (AM1.5G) offers 2.7 mA/cm² above the band gap of 2.85 eV, of which a film 500 nm thick on a mirror, with no reflection at its front, absorbs 1.7. With only the radiative loss of a perfect absorber with that gap, a film's efficiency would be 3.9%.", "The order of its spins splits polarisations that the given structure makes alike, so the spread of the onsets is unsure, and the birefringence may owe something to that order.", "The remaining notes are on the crystal's structure and ground state.", "The ground state's band edges weren't searched for again with spin–orbit coupling, so its gap with that may be too wide."]}, "run_times": {"this_property": ["HSE06 single point with band energies (36 atoms, 4 k-points, bands at 8 k-points, spin-polarised): 4.1 min on 32 vCPUs (Intel Xeon).", "r²SCAN+rVV10 single point with independent-particle optics (36 atoms, 54 k-points, 361 bands, k·p interpolation between the k-points, spin-polarised): 5.6 min on 16 vCPUs (Intel Xeon).", "r²SCAN+rVV10 single point with independent-particle optics (36 atoms, 54 k-points, 1 k-point for the optics, 90 empty bands, spin-polarised): 2.3 min on 16 vCPUs (Intel Xeon).", "Together these used 4.3 vCPU-hours."]}}